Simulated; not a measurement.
{"formula": "K2P3", "space_group": "Fmmm", "property": "Seebeck coefficient against doping and temperature", "of": {"carriers": "electrons"}, "method": {"name": "Boltzmann equation at a constant relaxation time, on r²SCAN's bands with spin–orbit coupling and without rVV10", "program": "The DFT code and BoltzTraP2 26.3.1", "known_error": "In our tests on 18 doped crystals with gaps under 1 eV in r²SCAN, it missed 76 measured coefficients by 24 μV/K in the median, and nine in ten by under 100."}, "notes": ["BoltzTraP2 interpolated the bands from 171 k-points that symmetry leaves distinct, and misses further points near the edges by about 1 meV.", "Each mass is that of one parabolic band with as many electrons and the same conductivity or Seebeck coefficient. Those are of the electrons alone, and count the undoped crystal's own among them.", "The values without an axis are for grains of all orientations side by side.", "While one sign of carrier conducts, the coefficient depends on how the relaxation time changes with energy, and not on its length. The second set of values has scattering in proportion to the density of states, which in doped crystals missed measurements by more, nearly always falling short, and sometimes had the wrong sign.", "Doping only moves the Fermi level in the static crystal's bands, which is crude at 10²¹ per cm³. Phonon drag and polarons are left out, and whether the crystal can be so doped or so heated isn't calculated."], "caution": "Some of these results are doubtful; see the notes after them.", "values": {"net_doping_per_cm3": [1e+18, 1e+19, 1e+20, 1e+21], "seebeck_coefficient_microvolt_per_K": {"300 K": [-460, -267, -106, -52], "600 K": [-570, -374, -195, -98], "900 K": [-467, -462, -278, -144]}, "seebeck_coefficient_with_scattering_by_density_of_states_microvolt_per_K": {"300 K": [-403, -212, -60, 52], "600 K": [-495, -299, -116, 25], "900 K": [-397, -363, -175, -18]}, "seebeck_coefficient_by_axis_microvolt_per_K": {"a": {"300 K": [-472, -279, -119, -89], "600 K": [-610, -414, -240, -148], "900 K": [-438, -520, -337, -190]}, "b": {"300 K": [-458, -264, -101, -53], "600 K": [-562, -366, -187, -98], "900 K": [-124, -443, -267, -134]}, "c": {"300 K": [-458, -264, -103, -29], "600 K": [-560, -363, -181, -66], "900 K": [-601, -441, -253, -113]}}, "conductivity_over_relaxation_time_1e18_per_ohm_m_s": {"300 K": [0.044, 0.44, 4.0, 22], "600 K": [0.036, 0.36, 3.3, 19], "900 K": [0.035, 0.26, 2.4, 16]}, "conductivity_over_relaxation_time_by_axis_1e18_per_ohm_m_s": {"a": {"300 K": [0.023, 0.23, 2.3, 22], "600 K": [0.022, 0.22, 2.2, 20], "900 K": [0.029, 0.2, 2.0, 18]}, "b": {"300 K": [0.019, 0.19, 1.7, 7.8], "600 K": [0.015, 0.15, 1.4, 7.2], "900 K": [0.019, 0.1, 0.96, 6.1]}, "c": {"300 K": [0.09, 0.89, 8.0, 36], "600 K": [0.071, 0.71, 6.3, 30], "900 K": [0.056, 0.47, 4.3, 24]}}, "undoped_seebeck_coefficient_microvolt_per_K": {"600 K": -73, "900 K": -9}, "undoped_seebeck_coefficient_with_scattering_by_density_of_states_microvolt_per_K": {"600 K": -129, "900 K": -13}, "undoped_seebeck_coefficient_by_axis_microvolt_per_K": {"a": {"600 K": 220, "900 K": 119}, "b": {"600 K": 506, "900 K": 417}, "c": {"600 K": -747, "900 K": -551}}, "undoped_conductivity_over_relaxation_time_1e18_per_ohm_m_s": {"600 K": 0.00068, "900 K": 0.023}, "undoped_conductivity_over_relaxation_time_by_axis_1e18_per_ohm_m_s": {"a": {"600 K": 0.00059, "900 K": 0.023}, "b": {"600 K": 0.00065, "900 K": 0.023}, "c": {"600 K": 0.00081, "900 K": 0.023}}, "undoped_carriers_of_each_sign_per_cm3": {"600 K": 1e+16, "900 K": 4.4e+17}, "fermi_level_above_the_conduction_band_bottom_eV": {"300 K": [-0.07, -0.01, 0.09, 0.28], "600 K": [-0.21, -0.09, 0.05, 0.24], "900 K": [-0.38, -0.21, -0.03, 0.2]}, "conductivity_mass_in_electron_masses": {"300 K": [0.64, 0.64, 0.71, 1.3], "600 K": [0.77, 0.78, 0.85, 1.5], "900 K": [1.1, 1.1, 1.2, 1.7]}, "seebeck_mass_in_electron_masses": {"300 K": [0.77, 0.78, 0.83, 1.7], "600 K": [0.91, 0.92, 0.99, 1.8], "900 K": [1.2, 1.2, 1.3, 1.9]}, "highest_power_factor_over_relaxation_time_1e10_W_per_m_K2_s": {"300 K": 5.9, "600 K": 18, "900 K": 34}, "doping_at_that_power_factor_per_cm3": {"300 K": 1e+21, "600 K": 1e+21, "900 K": 1e+21}, "seebeck_coefficient_at_that_power_factor_microvolt_per_K": {"300 K": -52, "600 K": -98, "900 K": -144}, "with_a_coefficient_of_at_least_100_microvolt_per_K": {"highest_power_factor_over_relaxation_time_1e10_W_per_m_K2_s": {"300 K": 4.5, "600 K": 18}, "doping_at_that_power_factor_per_cm3": {"300 K": 7e+19, "600 K": 9e+20}, "seebeck_coefficient_at_that_power_factor_microvolt_per_K": {"300 K": -123, "600 K": -100}}, "gap_of_these_bands_eV": 0.9}, "structure": {"cell": {"a": 8.528, "b": 9.277, "c": 14.135}, "sites": [["K", "8f", 0.25, 0.25, 0.25], ["K", "8h", 0, 0.2275, 0], ["P", "8i", 0, 0, 0.3466], ["P", "16n", 0.2184, 0, 0.4238]], "relaxed_in": "r²SCAN+rVV10", "starting_structure": "a calculated one from the Materials Project"}, "ground_state": {"method": "r²SCAN+rVV10", "program": "dft", "energy_above_hull_meV_per_atom": 0, "magnetic_order": "none"}, "notes_on_the_results": {"notes": ["The undoped crystal's own electrons and holes change the coefficient by 10 μV/K or more up to 10¹⁸ per cm³ at 900 K, and the second set's often at heavier doping and lower temperature too. Those values hang on the gap, and on giving electrons and holes the same relaxation time. r²SCAN usually makes a gap too narrow. HSE06 gives these bands a gap of 1.28 eV.", "The bands have a gap of 0.90 eV, against a gap of 0.90 eV without spin–orbit coupling.", "Within 0.3 eV of their bottom, the conduction bands have minima at the zone-boundary point k = (0, 1, 0) (one valley) and at a point near k = (0, 0, 0.53) (2 valleys, 0.28 eV higher). Here k is in the reciprocal axes of the conventional cell. Valleys with a barrier of under 15 meV between them count as one.", "The undoped values hang on the gap, and the coefficient above all on the assumption that electrons and holes have the same relaxation time. At 600 K they hold only for a perfect crystal, since a real one's defects can outnumber so few carriers. At 300 K the gap is too wide for the sums to give them.", "The highest power factor is sought among the dopings of 10¹⁷ to 10²¹ per cm³ that give the coefficient the carriers' own sign, and leave the Fermi level within 0.5 eV of the gap. At 300, 600 and 900 K it is still rising at one of those limits. At 300 and 600 K its coefficient is under 100 μV/K in size, so the carriers' own conduction of heat would leave a poor thermoelectric.", "The remaining notes are on the crystal's structure and ground state.", "At its size, the gap in r²SCAN+rVV10 is typically 20 to 40% too narrow, by our tests, and can be under half the real one."]}, "run_times": {"this_property": ["r²SCAN single point, 2 runs (10 atoms): 7 s (32 k-points) and 10 s (147 k-points) on 4 vCPUs (AMD EPYC).", "r²SCAN single point with band energies, 2 runs (10 atoms, 32 k-points): 11 s (bands at 30 k-points) and 16 s (bands at 61 k-points) on 4 vCPUs (AMD EPYC).", "r²SCAN+SOC single point with band energies, 3 runs (10 atoms, 32 k-points): from 10 s (bands at 48 k-points) to 26 s (bands at 119 k-points) on 16 vCPUs (AMD EPYC), summing to 50 s.", "BoltzTraP2, band interpolation and Boltzmann transport (10 atoms, 6 bands, 171 irreducible k-points): 4 s on 4 vCPUs (AMD EPYC).", "BoltzTraP2, band interpolation and search for valleys (10 atoms, 6 bands, 171 irreducible k-points): 3 s on 4 vCPUs (AMD EPYC).", "Together these used 17 vCPU-minutes."]}}